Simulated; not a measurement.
{"formula": "Li2MgSi", "space_group": "P-43m", "property": "point defect", "of": {"defect": "interstitial Si"}, "method": {"name": "r²SCAN supercell at one k-point, searched from several starting structures in PBEsol, corrected for its size, and set against HSE06's band edges", "program": "VASP 6.6.1, with our DFT code for the band edges and the permittivity, and pydefect 0.10.1 for the correction"}, "notes": ["Charges from +4 to 0 were calculated, in a supercell of 64 atoms whose images lie 11.0 Å apart. There, at one mean-value k-point, away from Γ, VASP relaxed 19 defect structures with PBEsol, and then, with r²SCAN, the best at each charge that the defect held. A relaxation stops, often at its first step in the second functional, once it is predicted to gain under 4 meV more in the first or 8 meV in the second, and that gain is counted. One that runs out of steps may have up to 50 meV left. The size correction (after Kumagai and Oba) uses a static permittivity of 25, from our DFT code's perturbation theory with r²SCAN. That functional gives this crystal a direct gap of only 0.46 eV, so the permittivity is a rough one, from a coarse k-mesh that avoids the points of high symmetry.", "Aligned by the mean electrostatic potential, HSE06's valence-band top lies 0.18 eV below r²SCAN's, and its conduction-band bottom 0.04 eV below r²SCAN's, whose gap is 0.36 eV with the supercell's settings. Unless it is said below, a deep level stays put while those edges move, so its depth changes by that edge's shift.", "The remaining notes are on the crystal's structure and ground state.", "A real form can lie above another if it is made at high pressure or temperature. DFT can also misrank two forms, as r²SCAN puts rutile above anatase, and hcp Co above bcc."], "caution": "Some of these results are doubtful; see the notes after them.", "structure": {"cell": {"a": 6.348}, "sites": [["Li", "1a", 0, 0, 0], ["Li", "3d", 0.5, 0, 0], ["Li", "4e", 0.227, 0.227, 0.227], ["Mg", "1b", 0.5, 0.5, 0.5], ["Mg", "3c", 0, 0.5, 0.5], ["Si", "4e", 0.7526, 0.7526, 0.7526]], "relaxed_in": "r²SCAN", "starting_structure": "a calculated one from the Materials Project"}, "values": {"host_band_gap_eV": 0.49, "stable_charges": [1, 0], "further_charges_may_be_stable": true, "transition_levels": [{"charges": "+1/0", "above_valence_band_eV": 0.13, "below_conduction_band_eV": 0.37}], "formation_energy_with_fermi_level_at_valence_band_top_eV": {"+2": 3.15, "+1": 2.96, "0": 3.08}, "formation_energy_with_fermi_level_in_mid_gap_eV": 3.08, "growth_for_these_energies": {"favours_the_defect": "most", "chemical_potentials_from_elements_at_0_K_eV": {"Si": -0.06}, "in_equilibrium_with": ["solid Li₁₂Si₇ from the Materials Project", "solid Mg₂Si from the Materials Project"]}, "opposite_growth": {"chemical_potentials_from_elements_at_0_K_eV": {"Si": -0.79}, "in_equilibrium_with": ["solid Li₁₄MgSi₄ from the Materials Project", "solid LiMg₂ from the Materials Project"], "adds_to_formation_energy_eV": 0.73}, "unpaired_electrons": {"+1": 1, "0": 0}}, "ground_state": {"method": "r²SCAN", "program": "our DFT code", "energy_above_hull_meV_per_atom": 7, "magnetic_order": "none"}, "notes_on_the_results": {"notes": ["At a charge of +1, with one unpaired electron and 39% of the atoms' spin on one Si and one Li, it has 5 Li at 2.30 to 2.85 Å, 2 Si at 2.38 to 2.51 Å and 2 Mg at 2.59 to 2.88 Å, and 2 Li atoms have moved 1.1 to 1.2 Å away from it. At a charge of 0, it has 5 Li at 2.27 to 2.66 Å, 2 Si at 2.38 to 2.53 Å and 1 Mg at 2.56 Å, and 2 Li atoms have moved 1.0 to 1.2 Å away from it.", "At a charge of +2 it or the atoms near it can rearrange, but the best such structure that was found misses being stable by 0.19 eV where it comes nearest: it has 3 Li at 2.22 to 2.33 Å and 2 Si at 2.36 to 2.40 Å, and one Li atom has moved 1.1 Å away from it.", "From its element at 0 K, whatever else that would form, it costs 0.06 eV less.", "No run was made at a negative charge, since the search stops where PBEsol shows no level of the defect's own for more electrons, so such a state isn't ruled out.", "With the Fermi level at the valence-band top, the formation energy is 4.60 eV at a charge of +4. By these runs that charge is never stable, and in a larger cell the defect may not keep it.", "The level (+1/0) lies inside r²SCAN's own valence band, and would leave the gap if it moved with that edge to HSE06's. Each charge's spin was chosen at a k-point that splits degenerate levels, and in PBEsol unless another came close there, so a higher one may be the true one. Only its likeliest places were calculated, so a lower one may have been missed. Only the nearest neighbours are listed, so longer bonds may be left out.", "The remaining notes are on the crystal's structure and ground state.", "The crystal lies 7 meV per atom above another structure of this formula, one from our own calculations in space group P6_3mc.", "In r²SCAN, a gap as narrow as this crystal's is often half the real one, or less."], "on_the_method": {"known_error": "This sort of defect wasn't checked systematically, but donors' levels deeper than 0.1 eV were 0.4 eV from measured ones on average, and anion vacancies' 0.6 eV; formation energies were 0.5 eV off for Schottky and Frenkel pairs, nearly all in halides, and a like calculation of neutral oxygen vacancies was 0.8 eV off."}}, "run_times": {"this_property": ["Our DFT code, r²SCAN single point (16 atoms, 54 k-points): 8 s on 4 vCPUs (AMD EPYC).", "Our DFT code, HSE06 single point with band energies (16 atoms, 54 k-points, bands at 2 k-points): 37 s on 16 vCPUs (AMD EPYC).", "Our DFT code, r²SCAN single point with band energies (16 atoms, 5×5×5 k-mesh, bands at 4 k-points): 8 s on 4 vCPUs (AMD EPYC).", "Our DFT code, r²SCAN DFPT permittivity and Born charges with their ground state (16 atoms, 32 k-points): 2.0 min on 4 vCPUs (AMD EPYC).", "Our DFT code, r²SCAN DFPT Γ-point phonons with their ground state (16 atoms, 32 k-points): 2.8 min on 16 vCPUs (AMD EPYC).", "pydefect, finite-size charge corrections, 17 runs: 2 to 3 s each on 4 vCPUs (AMD EPYC), summing to 42 s.", "Its runs, timed or not, include those on the perfect crystal, and any on an element, but not those behind its hull of competing phases."]}}